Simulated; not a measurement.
{"formula": "Sr4ZnIr3O12", "space_group": "P-1", "property": "magnetic ground state among collinear orders", "method": {"name": "r²SCAN", "program": "dft", "known_error": "On oxides and halides that come out as metals without a U in our tests, it told rightly whether a magnet has a net moment or is an antiferromagnet in 25 of 44, and gave moments to 32 of 38 that have no magnetic order. Its competing phases and elements may have used any of our builds. Put on one zero, their energies agreed within 0.13 meV per atom in nine of ten, but about one magnetic run in fifty ended in another state."}, "notes": ["The moments are spins alone, and a site's is that within a sphere whose radius is about 0.4 of its atom's shortest bond. That holds only a third to three quarters of a 4d or 5d ion's spin.", "A label such as Ir1 counts that element's sites, in the structure's order.", "The values with spin–orbit coupling rest on a further run, with no atom moved and the spins started along c. All the others leave it out.", "Without a U, r²SCAN can turn an insulating oxide or halide with moments into a metal.", "The magnetic orders were compared without spin–orbit coupling, which is strong on Ir, and can change which is lowest.", "r²SCAN can give a metal moments that are too large, or that the real one lacks, and can choose the wrong order."], "caution": "Some of these results are doubtful; see the notes after them.", "values": {"magnetic_order": "ferromagnetic", "kind_of_order_is_decided_in_this_method": true, "net_moment_μB_per_formula_unit": 5.0, "magnetisation_T": 0.24, "site_moments_μB": {"Ir1": 0.75, "Ir2": 0.92, "Ir3": 0.43, "O1": 0.23, "O2": 0.09, "O3": 0.17, "O4": 0.17, "O5": 0.08, "O6": 0.16}, "spin_polarisation_at_fermi_level_percent": -96, "whole_band_gap_of_the_insulating_spin_eV": 1.16, "with_spin_orbit": {"sizes_of_spin_moments_μB": {"Ir": {"from": 0.27, "to": 0.81}, "O": {"from": 0.06, "to": 0.21}}, "net_spin_moment_μB_per_formula_unit": 4.18}, "without_it_on_the_same_k_points": {"sizes_of_spin_moments_μB": {"Ir": {"from": 0.42, "to": 0.92}, "O": {"from": 0.08, "to": 0.23}}, "net_spin_moment_μB_per_formula_unit": 5.0}, "list_of_orders": [{"order": "parallel spins", "energy_meV_per_magnetic_atom": 0}, {"order": "spins opposed in half of the Ir1–Ir3 pairs at 3.96 Å, half of the Ir1–Ir2 pairs at 5.55 Å and none of the Ir1–Ir1 pairs at 5.62 Å", "energy_meV_per_magnetic_atom": 6.2}, {"order": "spins opposed in half of the Ir1–Ir3 pairs at 3.96 Å, half of the Ir1–Ir2 pairs at 5.55 Å and all of the Ir1–Ir1 pairs at 5.62 Å", "energy_meV_per_magnetic_atom": 6.4}]}, "structure": {"cell": {"a": 5.622, "b": 5.577, "c": 7.848, "alpha": 89.3, "beta": 89.86, "gamma": 89.95}, "sites": [["Sr", "2i", 0.0052, 0.5235, 0.7591], ["Sr", "2i", 0.5028, 0.0203, 0.7591], ["Zn", "1a", 0, 0, 0], ["Ir", "1b", 0, 0, 0.5], ["Ir", "1e", 0.5, 0.5, 0], ["Ir", "1h", 0.5, 0.5, 0.5], ["O", "2i", 0.0494, 0.0045, 0.2583], ["O", "2i", 0.1943, 0.3038, 0.525], ["O", "2i", 0.2426, 0.2716, 0.9748], ["O", "2i", 0.2737, 0.7593, 0.9718], ["O", "2i", 0.3024, 0.8057, 0.5294], ["O", "2i", 0.439, 0.508, 0.2486]], "relaxed_in": "r²SCAN", "starting_structure": "a calculated one from the Materials Project"}, "ground_state": {"method": "r²SCAN", "program": "dft", "energy_above_hull_meV_per_atom": 25}, "notes_on_the_results": {"notes": ["By their coarse meshes of k-points, the list's energies can be several meV off.", "The polarisation is averaged over about 0.1 eV, and is negative since it favours the minority spin.", "The pairs that O bridges at over 140° are Ir–O–Ir at 3.92 Å (160°) and 3.96 Å (152 to 153°).", "This is the lowest state found from 21 collinear starts. The list's distances and energies, per Ir, are from rougher runs with fewer k-points, on the structure relaxed from parallel spins. The list leaves out further states, from +14.2 up.", "It is a half-metal, with its gap in the majority spin.", "Spin–orbit coupling takes the ground state's density of states at the Fermi level from 0.15 to 0.36 per eV per atom."]}}